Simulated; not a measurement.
{"formula": "Y3In5O12", "space_group": "Ia-3d", "property": "electric field gradients and quadrupole couplings", "method": {"name": "r²SCAN", "program": "dft", "known_error": "In our tests on 74 crystals, 83 quadrupole couplings of various elements lay typically 10% from the measured ones, and within 25% four times in five, though small ones can be far off."}, "notes": ["The gradients are for atoms at rest. Vzz is the tensor's principal value of largest size. A coupling is the size of eQVzz/h, for the isotope's tabulated quadrupole moment Q (Stone, IAEA, INDC(NDS)-0833, 2021). A site's number counts its element's sites in the structure's order.", "Spin–orbit coupling is left out, which can move the gradients at and beside In. In our tests it moved some heavy elements' by next to nothing, and Bi's in Bi₂Se₃ by over half.", "The remaining notes are on the crystal's structure and ground state.", "The gap of an oxide of Zn, Cd, In or tetravalent Sn in r²SCAN is often half the real one."], "structure": {"cell": {"a": 13.002}, "sites": [["Y", "24c", 0.125, 0, 0.25], ["In", "16a", 0, 0, 0], ["In", "24d", 0.375, 0, 0.25], ["O", "96h", 0.0208, 0.064, 0.6525]], "relaxed_in": "r²SCAN", "starting_structure": "a calculated one from the Alexandria database"}, "values": {"sites": {"Y": {"Vzz_1e21_V_per_m2": -3.35, "asymmetry": 0.77}, "In1": {"Vzz_1e21_V_per_m2": -7.37, "asymmetry": 0.0, "Vzz_axis": "along ⟨111⟩", "isotope": "115In", "quadrupole_coupling_size_MHz": 138, "highest_NQR_line_MHz": 22.9}, "In2": {"Vzz_1e21_V_per_m2": -9.48, "asymmetry": 0.0, "Vzz_axis": "along ⟨100⟩", "isotope": "115In", "quadrupole_coupling_size_MHz": 177, "highest_NQR_line_MHz": 29.5}, "O": {"Vzz_1e21_V_per_m2": 4.48, "asymmetry": 0.68, "isotope": "17O", "quadrupole_coupling_size_MHz": 2.77, "highest_NQR_line_MHz": 0.773}}}, "ground_state": {"method": "r²SCAN", "program": "dft", "energy_above_hull_meV_per_atom": 105, "magnetic_order": "none"}, "notes_on_the_results": {"notes": ["By Löwdin's projections, In1's p orbital along the axis of Vzz holds 0.43 electrons, and the two across it 0.39 each on average; In2's p orbital along the axis of Vzz holds 0.44 electrons, and the two across it 0.40 each on average. These counts move charge from anions to cations, so they compare only between sites with like neighbours, and to about 0.03 electron. In our tests an imbalance of under 0.2 electron followed the gradient poorly."]}, "run_times": {"this_property": ["r²SCAN single point with electric field gradients (80 atoms, 32 k-points): 27 s on 16 vCPUs (Intel Xeon).", "r²SCAN single point (80 atoms, 32 k-points): 33 s on 16 vCPUs (AMD EPYC).", "Together these used 16 vCPU-minutes."]}}